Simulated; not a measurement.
{"material": "amorphous SiO₂/largely crystalline HfO₂ with an oxide layer of 75% Y and 25% Li", "family": "dipole layers between amorphous silica and largely crystalline hafnia", "design": {"dopant": "Li", "codopant": "Y", "share": 75}, "added_cations_1e14_per_cm2": {"Li": 1.81, "Y": 5.44}, "method": "Learned potentials made this structure. NEP89 quenched the two films, and PET-MAD relaxed them, and then, with every mass set to 25 u, melted the middle of the stack at 5000 K, held it at 3200 K for 4.5 ps, cooled it to 1400 K in 9 ps and then to 100 K, and relaxed it. r²SCAN at 500 eV (PAW, Γ point, dipole correction) then relaxed it for up to 12 steps, towards 0.12 eV/Å. Atoms tagged 0 stayed where the potentials put them, and those tagged 2 moved as one body. The undoped stacks' and crystalline oxides' values were calculated beforehand in the DFT code, with the same PAW files. A threshold shift is the vacuum step of a blank, which is the same stack with a layer of HfO₂, less this stack's.", "check_against_measurements": "This method missed its check: for six elements, differences between mean shifts were 0.32 V off, where 0.25 was allowed and predicting no change gives 0.44. That supports a large change's direction, and not its size. The other quantities are unchecked. No measured shift was compared for Li. Measured with Y alone, in other stacks: −0.14 V for 0.1 nm of its oxide, and −0.22 V for 0.7 nm (Zheng et al., IEEE Transactions on Electron Devices, 2022).", "limits": "There is no silicon channel, gate metal or fixed charge, and the layer was put at the interface by hand. The potentials have no explicit long-range electrostatics. PET-MAD's energies favour large dipoles more than r²SCAN's do, so it probably exaggerates differences between layers. The slab's free faces can set its gap. The melt's height is fixed by an assumed volume for each oxide, which the added thickness mostly repeats.", "note": "This is one small glass. Its step scatters from glass to glass by 0.6 to 1.2 V, depending on the layer, so only the mean of many is a prediction. A state's shares are as the DFT code divides it among the atoms, and another division would give other shares.", "zero_of_the_shifts": "The blank only adds HfO₂ to HfO₂, which should shift nothing, yet its vacuum step lies 0.26 ± 0.05 V from that of the stack with no layer, for an unknown cause. So the zero of these shifts is unsure by about that much, and those from the blank were mostly more negative than the measured ones.", "threshold_shift_of_all_cells_V": {"mean": -0.529, "standard_error": 0.073, "cells": 128, "mean_from_the_stack_with_no_layer": -0.265}, "r2SCAN": {"vacuum_step_hafnia_less_silica_eV": 0.293, "slab_gap_eV": 3.748, "highest_filled_state_shares": {"O": 0.94, "Si": 0.0, "Hf": 0.03, "Y": 0.02, "Li": 0.0}, "lowest_empty_state_shares": {"O": 0.69, "Si": 0.29, "Hf": 0.0, "Y": 0.0, "Li": 0.02}, "threshold_shift_V": -1.3, "largest_force_left_eV_per_angstrom": 0.089, "dopants": {"Li": {"effective_coordination_number": 3.32, "oxygen_bond_angstrom": 1.955, "share_of_its_oxygens_on_Si": 1.0, "share_of_its_oxygens_on_Hf": 0.0}, "Y": {"effective_coordination_number": 5.22, "oxygen_bond_angstrom": 2.276, "share_of_its_oxygens_on_Si": 0.48, "share_of_its_oxygens_on_Hf": 0.65}}, "Si_O_Si_bridges": 40, "oxygens_on_one_Si": 15, "O_O_bonds": 0}, "structure_from_the_learned_potentials": {"cell_angstrom": [10.5, 10.5, 29.0], "elements": "O Si O Si O O O O O O Si O Si O O O O Si O Si O O O Si O O Si O O O O Si Si Si O O Si O Si O O O O O O O Si Si Si O Si O Si Si O Si O O O O Si O Si Si O O O O O O Si O O Hf O O Hf Hf Hf Hf O Hf O O Hf O Hf Hf Hf Hf O Hf O O O Hf O O Hf Hf O O O O O O O O O O O Hf Hf O O O O O Hf O Hf Hf O Hf Hf O O O Hf O O O O O O O Hf O O O O O O O Y Y Li O O Li O O Y O O Y Y O Y O O O", "tags": "011100111010010010100100011001100000111000110001110100000111101111111011211212222112122221111221122112222122121211212221211211122221121111121211111111111111111111", "positions_angstrom": [[3.092, 1.121, 7.733], [1.014, 9.317, 10.887], [7.392, 4.369, 10.117], [6.039, 7.57, 10.561], [2.183, 6.984, 5.942], [3.866, 6.94, 7.983], [1.564, 2.31, 9.609], [0.077, 8.094, 10.257], [4.164, 9.126, 13.578], [9.058, 6.115, 8.651], [3.906, 9.326, 11.992], [5.565, 9.463, 7.575], [1.804, 0.98, 8.699], [1.734, 3.854, 11.683], [3.583, 2.873, 5.919], [0.832, 9.074, 6.581], [8.935, 2.465, 10.848], [8.568, 6.41, 7.141], [4.546, 0.186, 11.497], [7.041, 9.083, 8.136], [3.903, 4.361, 8.216], [10.428, 9.998, 11.879], [1.005, 6.893, 8.254], [4.42, 4.039, 6.702], [9.868, 6.897, 6.251], [5.447, 6.079, 9.821], [10.092, 10.447, 13.408], [9.535, 0.22, 5.572], [8.294, 2.97, 8.202], [0.953, 0.054, 14.307], [4.732, 8.116, 11.236], [8.001, 0.454, 6.105], [0.483, 0.132, 6.307], [3.167, 1.306, 6.128], [6.786, 10.088, 5.367], [8.024, 4.979, 6.518], [1.723, 5.453, 11.357], [7.283, 1.994, 13.101], [8.649, 2.541, 12.501], [7.524, 7.674, 7.383], [7.779, 2.079, 5.927], [0.487, 0.898, 7.754], [6.854, 8.659, 9.686], [1.736, 6.335, 12.644], [7.997, 10.326, 7.634], [5.934, 3.531, 6.909], [3.774, 6.914, 6.338], [7.695, 2.797, 9.752], [2.437, 2.508, 11.013], [2.344, 8.922, 11.709], [7.532, 3.424, 6.85], [5.605, 4.365, 12.141], [3.947, 5.738, 9.089], [5.308, 9.598, 5.978], [4.627, 8.132, 5.627], [0.841, 7.464, 6.73], [4.285, 0.281, 5.56], [9.791, 1.624, 13.301], [7.019, 6.664, 11.481], [1.682, 10.18, 9.649], [4.347, 8.638, 15.089], [4.343, 5.45, 5.874], [10.413, 6.7, 9.43], [6.436, 5.161, 11.112], [6.512, 1.814, 10.002], [2.09, 1.422, 12.112], [3.951, 2.686, 10.626], [2.895, 5.782, 10.268], [8.95, 9.642, 14.191], [1.712, 0.873, 5.496], [9.456, 4.685, 14.295], [9.548, 6.318, 14.506], [3.752, 3.113, 21.626], [8.552, 9.927, 19.287], [0.505, 4.222, 14.373], [8.952, 8.359, 23.581], [1.147, 10.495, 16.36], [10.249, 3.108, 23.209], [2.338, 8.361, 22.108], [5.001, 3.109, 23.21], [6.472, 10.109, 21.818], [5.574, 10.105, 17.189], [3.655, 7.151, 15.237], [9.001, 6.608, 21.623], [8.685, 3.147, 19.329], [8.952, 1.361, 23.58], [10.249, 6.608, 23.208], [10.25, 10.108, 23.209], [7.586, 1.359, 22.105], [4.207, 2.314, 16.174], [2.564, 8.399, 20.022], [3.96, 3.191, 19.54], [1.878, 5.291, 16.324], [9.001, 10.108, 21.623], [3.703, 8.362, 23.584], [3.943, 5.638, 16.577], [8.299, 6.567, 17.453], [3.702, 4.865, 23.585], [2.336, 4.862, 22.109], [1.421, 7.956, 18.328], [3.869, 2.503, 14.213], [0.893, 4.859, 23.631], [3.702, 1.362, 23.583], [8.952, 4.86, 23.581], [1.224, 6.611, 21.82], [10.041, 8.624, 19.029], [9.003, 3.109, 21.622], [6.146, 8.358, 23.629], [4.494, 1.203, 18.21], [6.474, 3.108, 21.82], [7.621, 3.146, 17.668], [5.0, 10.108, 23.21], [1.432, 4.605, 18.212], [2.216, 1.689, 16.11], [6.145, 1.358, 23.631], [5.23, 4.106, 16.05], [1.223, 3.109, 21.821], [1.224, 10.111, 21.821], [7.587, 4.859, 22.105], [8.029, 1.3, 19.91], [2.336, 1.36, 22.109], [8.941, 6.739, 19.324], [9.905, 0.747, 16.793], [7.586, 8.359, 22.106], [3.397, 10.254, 19.477], [5.205, 4.624, 19.74], [5.917, 8.728, 15.613], [3.752, 10.11, 21.625], [5.0, 6.608, 23.209], [6.473, 6.608, 21.818], [3.752, 6.612, 21.625], [4.968, 9.094, 18.848], [8.534, 3.931, 15.428], [0.894, 8.359, 23.633], [0.342, 6.218, 18.812], [2.675, 1.509, 20.075], [7.038, 5.055, 16.625], [8.075, 4.971, 19.908], [2.423, 4.51, 19.954], [0.894, 1.358, 23.633], [0.964, 8.314, 16.362], [6.145, 4.858, 23.631], [1.873, 9.996, 18.207], [7.563, 9.972, 17.573], [1.639, 2.34, 14.003], [5.199, 2.18, 12.416], [4.856, 1.144, 9.82], [8.91, 4.12, 12.838], [3.002, 6.578, 18.185], [10.481, 3.501, 10.227], [6.932, 6.178, 15.093], [10.446, 3.364, 18.544], [4.755, 6.79, 19.564], [3.723, 9.724, 16.137], [3.313, 3.697, 17.654], [8.142, 1.752, 15.955], [8.089, 7.878, 15.418], [5.95, 1.249, 15.99], [1.255, 6.584, 14.717], [5.562, 6.238, 17.571], [7.624, 8.278, 19.949], [0.332, 5.492, 10.428]]}, "structure_after_r2SCAN": {"cell_angstrom": [10.5, 10.5, 29.0], "elements": "O Si O Si O O O O O O Si O Si O O O O Si O Si O O O Si O O Si O O O O Si Si Si O O Si O Si O O O O O O O Si Si Si O Si O Si Si O Si O O O O Si O Si Si O O O O O O Si O O Hf O O Hf Hf Hf Hf O Hf O O Hf O Hf Hf Hf Hf O Hf O O O Hf O O Hf Hf O O O O O O O O O O O Hf Hf O O O O O Hf O Hf Hf O Hf Hf O O O Hf O O O O O O O Hf O O O O O O O Y Y Li O O Li O O Y O O Y Y O Y O O O", "tags": "011100111010010010100100011001100000111000110001110100000111101111111011211212222112122221111221122112222122121211212221211211122221121111121211111111111111111111", "positions_angstrom": [[3.092, 1.121, 7.733], [1.032, 9.299, 10.878], [7.475, 4.341, 10.183], [6.054, 7.52, 10.494], [2.183, 6.984, 5.942], [3.866, 6.94, 7.983], [1.579, 2.308, 9.597], [0.073, 8.094, 10.248], [4.322, 8.997, 13.406], [9.058, 6.115, 8.651], [3.957, 9.276, 11.862], [5.565, 9.463, 7.575], [1.804, 0.98, 8.699], [1.815, 3.859, 11.602], [3.583, 2.873, 5.919], [0.832, 9.074, 6.581], [9.056, 2.415, 10.779], [8.568, 6.41, 7.141], [4.601, 0.129, 11.36], [7.041, 9.083, 8.136], [3.903, 4.361, 8.216], [10.472, 9.938, 11.926], [1.005, 6.893, 8.254], [4.42, 4.039, 6.702], [9.868, 6.897, 6.251], [5.489, 6.017, 9.762], [10.214, 10.462, 13.441], [9.535, 0.22, 5.572], [8.294, 2.97, 8.202], [1.068, 0.05, 14.342], [4.686, 8.065, 11.019], [8.001, 0.454, 6.105], [0.483, 0.132, 6.307], [3.167, 1.306, 6.128], [6.786, 10.088, 5.367], [8.024, 4.979, 6.518], [1.75, 5.452, 11.329], [7.414, 1.975, 12.951], [8.802, 2.516, 12.44], [7.524, 7.674, 7.383], [7.779, 2.079, 5.927], [0.487, 0.898, 7.754], [6.903, 8.631, 9.677], [1.801, 6.369, 12.581], [7.997, 10.326, 7.634], [5.934, 3.531, 6.909], [3.774, 6.914, 6.338], [7.77, 2.779, 9.765], [2.501, 2.496, 10.978], [2.378, 8.913, 11.665], [7.532, 3.424, 6.85], [5.576, 4.336, 12.106], [3.947, 5.738, 9.089], [5.308, 9.598, 5.978], [4.627, 8.132, 5.627], [0.841, 7.464, 6.73], [4.285, 0.281, 5.56], [9.924, 1.616, 13.286], [6.996, 6.644, 11.474], [1.663, 10.17, 9.63], [4.617, 8.425, 14.872], [4.343, 5.45, 5.874], [10.412, 6.697, 9.43], [6.45, 5.126, 11.112], [6.568, 1.812, 10.013], [2.161, 1.414, 12.08], [4.003, 2.636, 10.538], [2.902, 5.823, 10.246], [9.06, 9.796, 14.335], [1.712, 0.873, 5.496], [9.713, 4.564, 14.201], [9.843, 6.184, 14.467], [4.309, 2.852, 21.406], [9.135, 9.738, 18.856], [0.766, 4.118, 14.223], [9.51, 8.098, 23.361], [1.495, 10.262, 16.374], [10.806, 2.847, 22.989], [2.895, 8.1, 21.888], [5.558, 2.848, 22.99], [7.03, 9.848, 21.598], [5.965, 9.797, 16.949], [3.983, 6.921, 14.998], [9.559, 6.346, 21.403], [9.225, 2.861, 19.133], [9.509, 1.1, 23.36], [10.806, 6.347, 22.988], [10.808, 9.846, 22.99], [8.143, 1.097, 21.885], [4.599, 2.036, 16.047], [3.13, 8.079, 19.8], [4.501, 2.949, 19.35], [2.388, 4.882, 16.04], [9.558, 9.846, 21.403], [4.26, 8.1, 23.364], [4.414, 5.367, 16.275], [8.686, 6.296, 17.304], [4.26, 4.604, 23.365], [2.894, 4.6, 21.889], [1.903, 7.68, 18.186], [4.116, 2.298, 14.123], [1.451, 4.598, 23.411], [4.26, 1.101, 23.363], [9.51, 4.599, 23.362], [1.781, 6.349, 21.6], [10.574, 8.326, 18.865], [9.56, 2.848, 21.402], [6.703, 8.097, 23.409], [4.973, 0.897, 17.998], [7.032, 2.847, 21.6], [8.083, 2.828, 17.517], [5.558, 9.847, 22.99], [1.953, 4.348, 18.004], [2.539, 1.45, 16.084], [6.702, 1.097, 23.412], [5.683, 3.784, 15.873], [1.781, 2.848, 21.602], [1.781, 9.85, 21.601], [8.145, 4.597, 21.885], [8.544, 1.005, 19.673], [2.893, 1.099, 21.889], [9.417, 6.503, 19.152], [10.222, 0.299, 17.169], [8.143, 8.098, 21.886], [3.914, 9.991, 19.301], [5.748, 4.378, 19.493], [6.201, 8.471, 15.308], [4.309, 9.849, 21.405], [5.557, 6.347, 22.989], [7.03, 6.347, 21.598], [4.31, 6.35, 21.405], [5.433, 8.8, 18.608], [8.89, 3.664, 15.293], [1.452, 8.098, 23.413], [0.81, 5.938, 18.537], [3.214, 1.26, 19.86], [7.458, 4.741, 16.537], [8.619, 4.681, 19.698], [2.968, 4.28, 19.74], [1.452, 1.097, 23.413], [1.398, 8.121, 16.224], [6.702, 4.596, 23.411], [2.342, 9.736, 18.102], [7.944, 9.532, 17.225], [1.902, 2.239, 14.055], [5.353, 2.098, 12.28], [4.9, 1.132, 9.722], [9.114, 4.093, 12.73], [3.411, 6.262, 17.886], [10.581, 3.508, 10.283], [7.288, 5.869, 14.996], [10.966, 3.105, 18.308], [5.159, 6.528, 19.314], [4.06, 9.502, 15.965], [3.82, 3.416, 17.476], [8.497, 1.38, 15.815], [8.323, 7.642, 15.4], [6.361, 0.979, 15.792], [1.563, 6.365, 14.694], [5.952, 5.996, 17.336], [8.192, 8.072, 19.698], [0.349, 5.49, 10.417]]}, "run_times": ["melt and quench of 2 cells with the learned potential PET-MAD, 64 runs (162 atoms): 1,920 to 5,790 s each on 4 vCPUs (AMD EPYC, Intel Xeon).", "r²SCAN relaxation, 128 runs (162 atoms): 92 to 1,271 s each on 16 vCPUs (AMD EPYC, Intel Xeon).", "HSE06 single point, 4 runs (162 atoms): 438 to 804 s each on 16 vCPUs (AMD EPYC, Intel Xeon)."]}